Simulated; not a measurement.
{"formula": "Tl3Br7Cl", "space_group": "Cm", "property": "orbital make-up of the electronic states", "method": {"name": "r²SCAN+rVV10, with Löwdin's projections of the states", "program": "our DFT code", "known_error": "In our tests on 61 crystals, our DFT code and VASP agreed within 0.05 eV on a centre and 1 point on a share nine times in ten, but another choice of orbitals often changes a share by 10 to 60% of itself, and typically moves a centre by 0.1 eV, or by 0.3 for an early metal's d and 0.7 for a metal's p."}, "notes": ["Our DFT code projects the states on free atoms' orbitals, made orthogonal by Löwdin's method, and our own script averages over energy, so counts and shares are approximate.", "A shell's centre is the mean energy of the middle 80% of its filled states, over all its element's atoms, and its marks are the means around their 10% and 90% points. Its count includes its share of the bonds, so a formally empty shell has one too.", "Energies are from the valence-band top, and states are counted down to −17 eV. A shell may have gaps between its marks, so its centre is a mean and needn't be a level. Weight in a distant band can pull a mark far out, and the centre too.", "The shares of the highest filled and the lowest empty state are means over any states that are degenerate with them. Those within 0.3 eV can differ, since a flatter band nearby can outweigh that state.", "The rest of the states lies in shells that aren't named, such as most elements' outer s, or in no orbital, as between the atoms.", "These states are calculated without spin–orbit coupling, which would split Br 4p and Tl 6p.", "The remaining notes are on the crystal's structure and ground state.", "r²SCAN+rVV10 can choose the wrong magnetic order, or give one to a crystal that really has none."], "caution": "The crystal's structure or ground state is in some doubt; see the notes after the results.", "structure": {"cell": {"a": 12.477, "b": 8.036, "c": 9.194, "beta": 130.06}, "sites": [["Tl", "2a", 0, 0, 0], ["Tl", "4b", 0.2493, 0.2501, 0.5014], ["Br", "2a", 0.0367, 0, 0.3525], ["Br", "2a", 0.4497, 0, 0.6608], ["Br", "2a", 0.5495, 0, 0.3417], ["Br", "4b", 0.2249, 0.2535, 0.1887], ["Br", "4b", 0.2757, 0.2471, 0.8159], ["Cl", "2a", 0.9468, 0, 0.6472]], "relaxed_in": "r²SCAN+rVV10", "starting_structure": "a calculated one from the Alexandria database"}, "values": {"filled_shells": {"Tl 6s": {"electrons_per_atom": 1.3, "centre_eV": -6.21, "lower_mark_eV": -9.6, "upper_mark_eV": -2.3}, "Tl 6p": {"electrons_per_atom": 1.3, "centre_eV": null, "lower_mark_eV": null, "upper_mark_eV": -2.7}, "Br 4p": {"electrons_per_atom": 5.2, "centre_eV": -2.42, "lower_mark_eV": -4.6, "upper_mark_eV": -1.4}, "Cl 3p": {"electrons_per_atom": 5.3, "centre_eV": -3.24, "lower_mark_eV": -5.3, "upper_mark_eV": -2.0}}, "shares_within_0.3_eV_of_the_valence_band_top_percent": {"Br 4p": 55, "Tl 6s": 36, "Cl 3p": 6, "Tl 6p": 1, "the rest": 2}, "shares_within_0.3_eV_of_the_conduction_band_bottom_percent": {"Br 4p": 52, "Tl 6s": 39, "Cl 3p": 7, "Tl 6p": 1, "the rest": 2}, "shares_of_the_highest_filled_state_percent": {"Br 4p": 56, "Tl 6s": 36, "Cl 3p": 6, "the rest": 1}, "shares_of_the_lowest_empty_state_percent": {"Br 4p": 50, "Tl 6s": 40, "Cl 3p": 7, "Tl 6p": 1, "the rest": 2}}, "ground_state": {"method": "r²SCAN+rVV10", "program": "our DFT code", "energy_above_hull_meV_per_atom": 68, "magnetic_order": "antiferromagnetic"}, "notes_on_the_results": {"notes": ["Part of Tl 6p lies far down, among the s bands, which pull its lower mark down to −15.3 eV, and can pull its centre too, which comes out at −6.87 eV, so neither is given as a value.", "The remaining notes are on the crystal's structure and ground state.", "In r²SCAN+rVV10, a gap as narrow as this crystal's is often half the real one, or less.", "By the formula's charges, its Tl has a partly filled s shell, so in the real crystal those ions may split into two valences, and have no moments. In our tests the lowest forms of BaBiO₃, SrBiO₃ and BiO₂ had two Bi sites and no moments."]}, "run_times": {"this_property": ["Our DFT code, r²SCAN+rVV10 single point with density of states (22 atoms, 75 k-points, 256-point k-mesh for the density of states, spin-polarised): 90 s on 16 vCPUs (AMD EPYC)."]}}